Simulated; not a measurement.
{"formula": "Na(H3PO4)(HSO4)", "space_group": "P2_1", "property": "orbital make-up of the electronic states", "method": {"name": "r²SCAN+rVV10, with Löwdin's projections of the states", "program": "our DFT code", "known_error": "In our tests on 61 crystals, our DFT code and VASP agreed within 0.05 eV on a centre and 1 point on a share nine times in ten, but another choice of orbitals often changes a share by 10 to 60% of itself, and typically moves a centre by 0.1 eV, or by 0.3 for an early metal's d and 0.7 for a metal's p."}, "notes": ["Our DFT code projects the states on free atoms' orbitals, made orthogonal by Löwdin's method, and our own script averages over energy, so counts and shares are approximate.", "A shell's centre is the mean energy of the middle 80% of its filled states, over all its element's atoms, and its marks are the means around their 10% and 90% points. Its count includes its share of the bonds, so a formally empty shell has one too.", "What a shell has below the lowest energy that is counted, as in the 2s bands of N, O and F, is left out, so its count can be short.", "Energies are from the valence-band top, and states are counted down to −12 eV. A shell may have gaps between its marks, so its centre is a mean and needn't be a level. Weight in a distant band can pull a mark far out, and the centre too.", "The shares of the highest filled and the lowest empty state are means over any states that are degenerate with them. Those within 0.3 eV can differ, since a flatter band nearby can outweigh that state.", "The remaining notes are on the crystal's structure and ground state.", "The gap in r²SCAN+rVV10 is typically 20 to 30% too narrow, by our tests."], "caution": "Some of these results are doubtful; see the notes after them.", "structure": {"cell": {"a": 5.416, "b": 6.71, "c": 8.483, "beta": 96.43}, "sites": [["Na", "2a", 0.0133, 0, 0.4461], ["H", "2a", 0.0884, 0.6398, 0.927], ["H", "2a", 0.1552, 0.5504, 0.2476], ["H", "2a", 0.4325, 0.0427, 0.868], ["H", "2a", 0.4556, 0.516, 0.7761], ["P", "2a", 0.1235, 0.251, 0.8803], ["S", "2a", 0.4588, 0.2676, 0.3613], ["O", "2a", 0.0105, 0.6374, 0.2664], ["O", "2a", 0.0466, 0.7643, 0.9853], ["O", "2a", 0.1799, 0.4596, 0.8286], ["O", "2a", 0.2862, 0.2766, 0.4802], ["O", "2a", 0.2798, 0.7684, 0.5791], ["O", "2a", 0.3622, 0.1361, 0.9429], ["O", "2a", 0.3999, 0.0609, 0.2801], ["O", "2a", 0.3999, 0.4234, 0.2396]], "relaxed_in": "r²SCAN+rVV10", "starting_structure": "a calculated one from the Materials Project"}, "values": {"filled_shells": {"H 1s": {"electrons_per_atom": 0.4, "centre_eV": -7.73, "lower_mark_eV": -9.7, "upper_mark_eV": -3.8}, "P 3p": {"electrons_per_atom": 1.1, "centre_eV": -5.65, "lower_mark_eV": -7.9, "upper_mark_eV": -2.6}, "S 3p": {"electrons_per_atom": 1.3, "centre_eV": -5.95, "lower_mark_eV": -8.5, "upper_mark_eV": -3.3}, "O 2p": {"electrons_per_atom": 5.0, "centre_eV": -2.91, "lower_mark_eV": -7.5, "upper_mark_eV": -0.4}}, "shares_within_0.3_eV_of_the_valence_band_top_percent": {"O 2p": 99, "the rest": 1}, "shares_within_0.3_eV_of_the_conduction_band_bottom_percent": {"H 1s": 22, "O 2p": 5, "the rest": 72}, "shares_of_the_highest_filled_state_percent": {"O 2p": 99, "the rest": 1}, "shares_of_the_lowest_empty_state_percent": {"H 1s": 22, "O 2p": 4, "the rest": 74}}, "ground_state": {"method": "r²SCAN+rVV10", "program": "our DFT code", "energy_above_hull_meV_per_atom": 0, "magnetic_order": "none"}, "notes_on_the_results": {"notes": ["The rest of the states lies in shells that aren't named, such as most elements' outer s, or in no orbital, as between the atoms. At the conduction-band bottom it is so large that the named shells are a poor description. Most metals' empty p shells aren't projected on, so their neighbours' counts and shares take in part of that weight."]}, "run_times": {"this_property": ["Our DFT code, r²SCAN+rVV10 single point with density of states (30 atoms, 60 k-points, 693-point k-mesh for the density of states): 84 s on 16 vCPUs (AMD EPYC)."]}}